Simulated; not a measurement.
{"step": "COH* → OH* + C*", "face": "Ru(10-11)", "about": "Part of a network of reactions for the thermal atomic layer deposition of Ru on itself. The slab was cut from the crystal at rev-vdW-DF2's lattice (a = 2.711, c = 4.276 Å), and is 6.5 Å thick, with its lowest 50% of atoms held. In rev-vdW-DF2 its surface energy is 10% above that of the lowest face that was tried, (0001). In rev-vdW-DF2's tests of this slab with Cl, CO and an adatom, a finer k-mesh than the energies' moved an energy of adsorption by up to 0.02 eV (1.0%), a wider cell (where the site was the same) by 0.008 eV (0.4%), and more held layers by 0.09 eV (4.8%), where the percentages are of those energies' mean size.", "method": "Plane-wave PAW DFT in our DFT code. rev-vdW-DF2 made the structures and vibrations, from starts that learned potentials proposed, and r²SCAN+rVV10, optB88-vdW and RPBE are single points on those structures. optB88-vdW is close kin to rev-vdW-DF2, so their agreement shows little, and RPBE has no dispersion, so it binds large fragments too weakly. A star marks what is adsorbed. Each fragment is alone in its cell on a clean face, where a film that grows is crowded and rough. Energies are electronic, with no zero-point energy unless they say so. The slab is Ru56, with its lowest 28 atoms held, in a cell of 0.93 nm² by 22.5 Å, with a dipole correction. Its k-mesh is 2×2 shifted for structures and 3×3 for energies, which are extrapolated from a Gaussian smearing of 0.2 eV. Each energy had a search for lower electronic states. rev-vdW-DF2's also tested for a magnet, and the other methods have spin only where it found one. Wavenumbers are with the slab held still, so by the reduced mass the stretch of a bond to one of its atoms is too low, by up to about half where that atom is much the lighter. Reactants and products are each at their lowest found, and apart, from runs that aren't among those timed here. Atoms count as bonded within 1.22 times the sum of their covalent radii plus 0.1 Å, and hollows of different stacking aren't told apart.", "search": "The learned potential PET-MAD began 18 scans and 40 guesses with the bonds half made, and refined the lowest, which it also tried at 24 other places. Another learned potential climbed from 32 copies of the lowest tops. DFT tried 3 of the lowest paths, and a lower one may exist. Moves between sites and conformers are taken to be faster than the step. One calculator jumped between all these structures, which is the likely cause of any warning on its trajectory's energy.", "known_errors": ["Against 15 barriers of small molecules on Ru, Rh, Ir and NiAl, derived from measurements (three are those of functionals that match molecular beams, one of them RPBE), the mean absolute error was 0.41 eV (46% of the mean size) in rev-vdW-DF2, 0.50 (55%) in r²SCAN+rVV10, 0.35 (39%) in optB88-vdW and 0.16 (18%) in RPBE. On average rev-vdW-DF2 put the 7 from the gas 0.56 eV (77%) too low, the 5 splittings on the surface 0.29 eV (31%) too low and the 3 recombinations 0.28 eV (22%) too high. In rev-vdW-DF2, 29 differences between them of over 0.2 eV (0.87 on average) were 58% off, and 86% had the right sign. So rev-vdW-DF2 missed our pass mark (0.2 eV and 25%, with differences under 50% off and 85% right in sign). RPBE met it. Trends between faces are barely tested. No measured case had a halogen, a precursor or a large ligand, or was on Mo or a silicide.", "A random 162 steps were searched again on PET-MAD alone, about three times as hard and from another seed. In rev-vdW-DF2 its top was over 0.1 eV lower (about 14% of a typical barrier) in 24, and that much higher in 11. Only 10 of the lower ones were converged saddles that lead to the products, and those were at most 0.5 eV lower.", "As a test of the program alone, VASP made r²SCAN+rVV10 single points on the same structures for 1099 steps of smaller fragments without spin. Its barriers differed from our DFT code's by a mean 0.004 eV (0.6% of their mean size), and by at most 0.03."], "outcome": "The top is a saddle that was converged on DFT's forces, with a negative curvature along its mode. DFT relaxations from its two sides gave the structures before and after it. Those could stop at 0.05 eV/Å, so either may be a shelf and no true minimum.", "top_above_the_reactants_eV": {"rev-vdW-DF2": 1.01, "r²SCAN+rVV10": 1.03, "optB88-vdW": 1.01, "RPBE": 1.05, "range": "0.04 eV, 4% of their mean size (0.02 eV without RPBE)"}, "reaction_energy_eV": {"rev-vdW-DF2": -0.77, "r²SCAN+rVV10": -0.98, "optB88-vdW": -0.73, "RPBE": -0.52, "range": "0.46 eV, 61% of their mean size (0.25 eV without RPBE)", "signs": "agree"}, "rates": {"about": "By transition-state theory, at kT/h over the highest in free energy of the top and the two sides, with no tunnelling, diffusion or count of equivalent paths. Where two fragments meet, a constant is per site, and is to be multiplied by both coverages. The adsorbate's atoms vibrate harmonically on a rigid slab, with imaginary modes and those under 50 cm⁻¹ raised to that, which understates the entropy of what is loosely bound.", "°C": [200, 300, 400], "forward": {"rev-vdW-DF2_zero_point_change_to_the_top_eV": -0.05, "rev-vdW-DF2_prefactor_over_the_top_at_300_°C_per_s": "3.4e+12", "log10_rate_constant_per_s": {"rev-vdW-DF2": [2.2, 4.0, 5.3], "r²SCAN+rVV10": [2.0, 3.8, 5.2], "optB88-vdW": [2.2, 4.1, 5.3], "RPBE": [1.8, 3.7, 5.0], "range": [0.4, 0.4, 0.3], "range_without_RPBE": [0.2, 0.3, 0.1]}}, "backward": {"rev-vdW-DF2_zero_point_change_to_the_top_eV": -0.02, "rev-vdW-DF2_prefactor_over_the_top_at_300_°C_per_s": "1.0e+13", "log10_rate_constant_per_s": {"rev-vdW-DF2": [-5.8, -2.5, -0.2], "r²SCAN+rVV10": [-8.2, -4.5, -1.9], "optB88-vdW": [-5.3, -2.1, 0.2], "RPBE": [-3.6, -0.6, 1.4], "range": [4.6, 3.9, 3.3], "range_without_RPBE": [2.9, 2.4, 2.1]}}}, "in_rev-vdW-DF2": {"apart": {"COH*": "C to 4 Ru", "C*": "C to 5 Ru", "OH*": "O to 3 Ru"}, "along_the_path": {"before": {"eV_against_the_top_on_the_structures_mesh": -1.0, "parting_C1–O2_Å": 1.37, "bonded": "C to 4 Ru"}, "top": {"eV_against_the_top_on_the_structures_mesh": 0.0, "parting_C1–O2_Å": 1.99, "bonded": "C to 4 Ru; O to 1 Ru"}, "after": {"eV_against_the_top_on_the_structures_mesh": -1.51, "parting_C1–O2_Å": 3.35, "bonded": "C to 5 Ru; O to 2 Ru"}}, "at_the_top": {"bonds_to_the_slab_Å": {"C1–Ru(s)": [2.03, 2.03, 2.06, 2.07], "O2–Ru(s)": [2.13]}, "own_bonds_Å": {"O2–H3": 0.98}, "bader_charge_e": -0.93, "bader_charges_e": {"C1": -0.55, "O2": -0.91, "H3": 0.53}, "work_function_eV": {"clean": 5.2, "with_it": 5.31}, "d_band_centre_of_the_bonded_atoms_when_clean_eV": -1.38, "largest_move_of_a_slab_atom_Å": 0.1, "wavenumbers_cm-1": "292i 114 270 386 460 505 543 751 3598", "structure_Å": "C1 0.00 0.00 0.57; O2 -0.90 -0.91 2.09; H3 -0.21 -1.51 2.42; Ru(s) 1.34 1.35 -0.22; Ru(s) 1.35 -1.35 -0.24; Ru(s) -1.36 1.40 0.04; Ru(s) -1.35 -1.43 0.08"}}, "run_times": ["a search for a fragment's poses with the learned potential PET-MAD (59 atoms): 142 s on 16 vCPUs (Intel Xeon).", "a search for a step's saddles with the learned potential PET-MAD (59 atoms): 415 s on 16 vCPUs (Intel Xeon).", "rev-vdW-DF2 search for a saddle and its ends in our DFT code, with the learned potential PET-MAD choosing the steps (59 atoms): 1,463 s on 16 vCPUs (Intel Xeon).", "rev-vdW-DF2 relaxation of a slab in our DFT code (56 atoms): 27 s on 16 vCPUs (AMD EPYC).", "rev-vdW-DF2 single point on a slab in our DFT code, with a search for lower electronic states, 3 runs (56 to 59 atoms): 19 to 253 s each on 16 vCPUs (AMD EPYC).", "r²SCAN+rVV10 single point on a slab in our DFT code, with a search for lower electronic states, 2 runs (56 to 59 atoms): 134 to 219 s each on 16 vCPUs (AMD EPYC, Intel Xeon).", "optB88-vdW single point on a slab in our DFT code, with a search for lower electronic states, 2 runs (56 to 59 atoms): 45 to 101 s each on 16 vCPUs (AMD EPYC, Intel Xeon).", "RPBE single point on a slab in our DFT code, with a search for lower electronic states, 2 runs (56 to 59 atoms): 65 to 75 s each on 16 vCPUs (Intel Xeon).", "searches for saddles and their ends with a learned potential, and not DFT (59 atoms): 18 s on one shared H100.", "rev-vdW-DF2 force constants of an adsorbate by finite differences in our DFT code (59 atoms): 411 s on 16 vCPUs (Intel Xeon)."]}